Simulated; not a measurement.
{"formula": "C12H14AgF6N6P", "space_group": "C2/c", "property": "spin–orbit splittings at the band edges", "method": {"name": "r²SCAN with spin–orbit coupling", "program": "dft", "known_error": "In our tests on 11 semiconductors with no atom heavier than tellurium, r²SCAN's split-off energies were typically 5% under the measured ones (in Carrier and Wei, arXiv:cond-mat/0403409), while its gaps are usually too narrow, and its spin splittings have had only one test against measurement (Sakano et al., arXiv:1205.3005)."}, "notes": ["The bands, and so the gap, were made self-consistent with spin–orbit coupling, with no atom moved.", "The crystal has an inversion, which with time reversal keeps every level twofold, so no band's spins are split.", "Coordinates of k are in the reciprocal axes of the conventional cell.", "The remaining notes are on the crystal's structure and ground state.", "r²SCAN+rVV10 puts Cu's and Ag's filled d levels too high, so such a compound's gap is typically 0.6 to 1.1 eV too narrow, and can close."], "structure": {"cell": {"a": 15.405, "b": 6.418, "c": 15.743, "beta": 106.89}, "sites": [["Ag", "4c", 0.25, 0.25, 0], ["C", "8f", 0.0322, 0.0575, 0.4277], ["C", "8f", 0.0562, 0.1459, 0.0621], ["C", "8f", 0.1524, 0.1563, 0.5619], ["C", "8f", 0.1632, 0.3513, 0.5248], ["C", "8f", 0.2227, 0.0644, 0.3485], ["C", "8f", 0.2363, 0.2546, 0.3125], ["P", "4e", 0, 0.5687, 0.25], ["N", "8f", 0.0949, 0.0073, 0.5143], ["N", "8f", 0.2028, 0.1074, 0.6444], ["N", "8f", 0.2256, 0.4856, 0.5696], ["H", "8f", 0.0174, 0.0873, 0.8901], ["H", "8f", 0.0438, 0.2899, 0.0232], ["H", "8f", 0.063, 0.1622, 0.3906], ["H", "8f", 0.1041, 0.1779, 0.1264], ["H", "8f", 0.1227, 0.3998, 0.4596], ["H", "8f", 0.1722, 0.0467, 0.8131], ["H", "8f", 0.1955, 0.2975, 0.2463], ["F", "4e", 0, 0.317, 0.25], ["F", "4e", 0, 0.8202, 0.25], ["F", "8f", 0.0559, 0.4323, 0.6774], ["F", "8f", 0.0947, 0.4298, 0.8298]], "relaxed_in": "r²SCAN+rVV10", "starting_structure": "a measured one from the Crystallography Open Database"}, "values": {"r²SCAN_gap_without_the_coupling_eV": 2.17, "r²SCAN_gap_with_the_coupling_eV": 2.17, "valence_top_at": "Γ", "conduction_bottom_at": "zone-boundary point k = (0.5, 0.5, −0.5)", "valence_spin_splitting_meV": 0, "valence_spin_splitting_coefficient_α_eV_Å": 0, "conduction_spin_splitting_meV": 0, "conduction_spin_splitting_coefficient_α_eV_Å": 0}, "ground_state": {"method": "r²SCAN+rVV10", "program": "dft", "energy_above_hull_meV_per_atom": 222, "magnetic_order": "none"}, "notes_on_the_results": {"notes": ["Without the coupling, neither edge is a threefold level that lies clear of the other bands, so no split-off energy is given.", "The remaining notes are on the crystal's structure and ground state.", "Its volume ends 5% smaller than in the measured structure from which it began. The calculation leaves out thermal and zero-point expansion."]}, "run_times": {"this_property": ["r²SCAN single point, 2 runs (80 atoms): 10 s (15 k-points) and 18 s (48 k-points) on 16 vCPUs (AMD EPYC).", "r²SCAN single point with band energies, 2 runs (80 atoms, 15 k-points): 17 s (bands at 21 k-points) and 29 s (bands at 53 k-points) on 16 vCPUs (AMD EPYC).", "r²SCAN+SOC single point with band energies (80 atoms, 15 k-points, with a search for the band edges over many further k-points): 47 s on 16 vCPUs (AMD EPYC).", "Together these used 32 vCPU-minutes."]}}